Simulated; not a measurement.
{"formula": "LaAgOS", "space_group": "P4/nmm", "property": "point defect", "of": {"defect": "Er on La's site"}, "method": {"name": "HSE06 supercell at one k-point, with the atoms held where r²SCAN left them after a search in PBEsol, and corrected for its size, with the 4f electrons of Er held in the core, as many as Er³⁺ has", "program": "VASP 6.6.1, with our DFT code for the band gap and the permittivities, and pydefect 0.10.1 for the correction", "known_error": "This sort of defect wasn't checked systematically, but donors' levels deeper than 0.1 eV were 0.3 eV from measured ones on average, and anion vacancies' 0.5 eV; any level at which the 4f shell of Er gains or loses an electron is missing, and so is any charge that needs one."}, "notes": ["Charges from +2 to −2 were calculated, in a supercell of 64 atoms whose images lie 11.5 Å apart. There, at one mean-value k-point, away from Γ, VASP relaxed 14 defect structures with PBEsol, and then, with r²SCAN, the best at each charge that the defect held. A relaxation stops, often at its first step in the second functional, once it is predicted to gain under 4 meV more in the first or 8 meV in the second, and that gain is counted. One that runs out of steps may have up to 50 meV left. The size correction (after Kumagai and Oba) uses a static permittivity of 16 to 32 by axis.", "VASP then ran HSE06 on one of the defect's structures and on the perfect cell, with the atoms held. Those are the states that were stable in r²SCAN or might become so, and the hybrid hasn't tested any other charge. The valence-band top is the perfect cell's highest level, moved by r²SCAN's step from its k-point to the true top, and the gap of 2.4 eV is HSE06's by our DFT code.", "The 4f electrons of Er are held in the core, so any band edge, level or trapping that they would bring is left out.", "An electron that might trap itself beside it wasn't sought. Only the nearest neighbours are listed, so longer bonds may be left out.", "The remaining notes are on the crystal's structure and ground state.", "r²SCAN puts Cu's and Ag's filled d levels too high, so such a compound's gap is typically 0.6 to 1.1 eV too narrow, and can close."], "caution": "Some of these results are doubtful; see the notes after them.", "structure": {"origin_choice": 2, "cell": {"a": 4.069, "c": 9.1}, "sites": [["Ag", "2a", 0.75, 0.25, 0], ["La", "2c", 0.25, 0.25, 0.3646], ["O", "2b", 0.75, 0.25, 0.5], ["S", "2c", 0.25, 0.25, 0.8081]], "relaxed_in": "r²SCAN", "starting_structure": "a measured one from the Crystallography Open Database"}, "values": {"host_band_gap_eV": 2.38, "stable_charges": [0], "transition_levels": []}, "ground_state": {"method": "r²SCAN", "program": "our DFT code", "energy_above_hull_meV_per_atom": 0, "magnetic_order": "none"}, "notes_on_the_results": {"notes": ["The perfect crystal gains by a distortion that a defect or a carrier set off in another calculation, so it is probably unstable at 0 K, and these numbers are for the undistorted form.", "The defect is neutral at every Fermi level, with no level found in the gap. No positive state was found to be stable in the gap. No negative state was found to be stable in the gap.", "Counting from the valence-band top, the study from r²SCAN's energies, in the same gap, has no level in the gap.", "At a charge of 0, it has 4 O at 2.20 Å and 4 S at 3.39 Å, where La had 4 O at 2.38 Å and 4 S at 3.28 Å, and lies 0.3 Å off the site."]}, "run_times": {"this_property": ["Our DFT code, r²SCAN single point (8 atoms, 64 k-points): 6 s on 4 vCPUs (AMD EPYC).", "Our DFT code, HSE06 single point (8 atoms, 64 k-points): 19 s on 16 vCPUs (AMD EPYC).", "Our DFT code, r²SCAN single point with band energies (8 atoms, 128 k-points, bands at 4 k-points): 9 s on 4 vCPUs (AMD EPYC).", "Our DFT code, r²SCAN DFPT Γ-point phonons, permittivity and Born charges with their ground state (8 atoms, 100 k-points, further k-points of its own for the field's response): 22 s on 16 vCPUs (AMD EPYC).", "pydefect, finite-size charge corrections, 14 runs: 2 to 3 s each on 4 vCPUs, summing to 35 s.", "Its runs, timed or not, include those on the perfect crystal, and the semilocal search for the defect's structures."]}}